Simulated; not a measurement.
{"formula": "Rb2ReBr4F2", "space_group": "C2/m", "property": "refractive index and optical absorption", "method": {"name": "r²SCAN+rVV10 by independent particles, moved to HSE06's gap, without excitons, local fields, phonons or spin–orbit coupling", "program": "dft", "known_error": "We have no test on magnets, and in our tests on 54 other crystals with direct gaps over 1.2 eV, it missed the refractive index measured below the gap by 3% on average."}, "notes": ["In a magnet one shift for all transitions is crude, and those within an ion's own shell, which colour many such crystals, are missing. If p, d or f levels of Re form a band edge, spin–orbit coupling mixes them, which can brighten a weak or forbidden transition, though not one that parity forbids, and can shrink the spread between polarisations.", "Spin–orbit coupling, which is left out, may change the gap and this spectrum.", "The onsets share the error of HSE06's gap. In our one test on a magnet of a 4d or 5d metal HSE06's gap was about 2 eV wider than the measured one, and in 44 magnetic insulators of 3d metals it missed by 0.7 eV on average.", "The remaining notes are on the crystal's structure and ground state.", "Without a U, the gap in r²SCAN+rVV10 of a compound with moments on an open d shell can be several times too narrow.", "With spin–orbit coupling a gap in r²SCAN+rVV10 is usually too narrow, so it needn't be nearer the real one than the gap without.", "The magnetic orders were compared without spin–orbit coupling, which is strong on Re, and can change which is lowest.", "r²SCAN+rVV10 can choose the wrong magnetic order, or give one to a crystal that really has none."], "values": {"refractive_index_at_long_wavelengths": 1.81, "electronic_permittivity": 3.29, "refractive_index_at_589_nm": 1.87, "refractive_index_at_589_nm_by_polarisation": {"nearly perpendicular to the bc plane": 1.69, "at 14° from c": 1.94, "at 11° from b": 1.95}, "birefringence_at_long_wavelengths": 0.209, "birefringence_at_589_nm": 0.253, "abbe_number": 18, "onset_of_direct_absorption_at_1_per_μm_eV": 2.88, "onset_above_band_gap_eV": 0.13, "onset_of_direct_absorption_at_10_per_μm_eV": 3.36, "direct_absorption_at_589_nm_per_μm": 0, "efficiency_of_an_ideal_solar_cell_0.5_μm_thick_by_direct_absorption_percent": 3.0}, "structure": {"cell": {"a": 11.938, "b": 7.275, "c": 7.269, "beta": 127.33}, "sites": [["Rb", "4i", 0.2504, 0, 0.6937], ["Re", "2a", 0, 0, 0], ["Br", "8j", 0.0357, 0.2442, 0.7939], ["F", "4i", 0.2009, 0, 0.2603]], "relaxed_in": "r²SCAN+rVV10", "starting_structure": "a calculated one from the Alexandria database"}, "ground_state": {"method": "r²SCAN+rVV10", "program": "dft", "energy_above_hull_meV_per_atom": 42, "magnetic_order": "antiferromagnetic"}, "notes_on_the_results": {"notes": ["Every transition is moved up by 1.15 eV, which makes the least direct gap 2.80 eV, as in HSE06. The band gap in HSE06 is 2.76 eV, and without phonons nothing is absorbed between the two.", "The transition across r²SCAN+rVV10's least direct gap is forbidden or nearly so: its Kane energy 2|p|²/m is under 0.01 eV. No transition at that point up to 3.0 eV higher has a mean Kane energy of 1 eV.", "Some polarisation reaches 1 per μm at 2.84 eV, and each has done so by 3.64 eV. But they don't all reach it at once until 4.97 eV.", "Up to 10 eV, the mean ε₂, smoothed by 0.1 eV, has 5 peaks, of which the lowest in energy and the most prominent are 0.83 at 3.4 eV, 1.6 at 4.3 eV, 3.5 at 6.5 eV and 3.3 at 7.8 eV.", "Sunlight (AM1.5G) offers 3.5 mA/cm² above the band gap of 2.76 eV, of which a film 500 nm thick on a mirror, with no reflection at its front, absorbs 1.3. With only the radiative loss of a perfect absorber with that gap, a film's efficiency would be 3.0%."]}, "run_times": {"this_property": ["HSE06 single point with band energies (18 atoms, 18 k-points, bands at 7 k-points, spin-polarised): 28 s on 32 vCPUs (AMD EPYC).", "r²SCAN+rVV10 single point with independent-particle optics (18 atoms, 72 k-points, 36-point k-mesh for the optics, 175 bands, k·p interpolation between the k-points, spin-polarised): 33 s on 16 vCPUs (AMD EPYC).", "r²SCAN+rVV10 single point with independent-particle optics (18 atoms, 72 k-points, 1 k-point for the optics, 43 empty bands, spin-polarised): 25 s on 16 vCPUs (AMD EPYC).", "Together these used 30 vCPU-minutes."]}}